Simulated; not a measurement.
{"formula": "Cu2TeBr", "space_group": "P4mm", "property": "plasma frequency and Fermi velocity", "method": {"name": "r²SCAN+rVV10", "program": "The DFT code and BoltzTraP2 26.3.1", "known_error": "In our tests on 28 metals, its plasma frequencies missed the measured ones by 13% in the median and were mostly too high, most of all in the magnets Fe and FeSn, at 1.7 and 2.6 times the measured."}, "notes": ["BoltzTraP2 interpolated the bands from 495 irreducible k-points. The sums over the Fermi surface are at 300 K, without spin–orbit coupling. The plasma frequency is Drude's, unscreened. All electrons are taken to have one mean free path λ, which isn't calculated. Correlations that make electrons heavier are left out.", "The remaining notes are on the crystal's structure and ground state.", "r²SCAN binds monovalent Cu in halides too weakly against divalent Cu and the metal, by 0.3 to 0.5 eV for each Cu atom in our tests against measurement. So it makes the real CuCl, CuBr and CuI unstable, and halides with less Cu too stable."], "structure": {"cell": {"a": 3.765, "c": 6.452}, "sites": [["Cu", "2c", 0.5, 0, 0], ["Te", "1a", 0, 0, 0.2668], ["Br", "1b", 0.5, 0.5, 0.732]], "relaxed_in": "r²SCAN+rVV10", "starting_structure": "a calculated one from the Alexandria database"}, "values": {"plasma_frequency_eV": 3.67, "rms_fermi_velocity_1e5_m_per_s": 6.51, "resistivity_times_mean_free_path_1e-16_ohm_m2": 24.2, "lowest_plasma_frequency_eV": 0.47, "highest_plasma_frequency_eV": 4.48, "resistivity_times_mean_free_path_along_best_axis_1e-16_ohm_m2": 16.3, "resistivity_times_mean_free_path_along_worst_axis_1e-16_ohm_m2": null}, "ground_state": {"method": "r²SCAN+rVV10", "program": "dft", "energy_above_hull_meV_per_atom": 19, "magnetic_order": "none"}, "notes_on_the_results": {"notes": ["The plasma frequency is 4.48 eV in the ab plane and 0.47 along c, with a root mean square of 3.67. On their own k-mesh, these sums have 0.28 states per eV and atom at the Fermi level.", "The resistivity times λ is 16.3 × 10⁻¹⁶ Ω m² in the ab plane and 1200 along c, with a harmonic mean of 24.2. A product of over 999 isn't given as a value, since it is only rough, and the k-mesh's noise can make it far too low."]}, "run_times": {"this_property": ["r²SCAN+rVV10 single point with band energies, 4 runs (4 atoms, 486 k-points): from 18 s (bands at 84 k-points) to 91 s (bands at 320 k-points) on 4 vCPUs (Intel Xeon), summing to 2.9 min.", "r²SCAN+rVV10 single point with band energies (4 atoms, 486 k-points, bands at 495 k-points): 9 s on 16 vCPUs (Intel Xeon).", "BoltzTraP2, band interpolation and Boltzmann transport, 3 runs (4 atoms, 2 bands): from 6 s (84 irreducible k-points) to 8 s (495 irreducible k-points) on 4 vCPUs (Intel Xeon), summing to 20 s.", "Together these used 15 vCPU-minutes."]}}